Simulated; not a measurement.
{"formula": "La2CoGaC", "space_group": "P4/mmm", "property": "relaxed structure and formation energy", "method": {"name": "r²SCAN", "program": "dft", "known_error": "On magnetic metals in our tests, it missed measured formation enthalpies by 0.08 eV per atom and volumes by 2% on average. Its competing phases and elements may have used any of our builds. Put on one zero, their energies agreed within 0.13 meV per atom in nine of ten, but about one magnetic run in fifty ended in another state."}, "notes": ["A learned potential took the relaxation's first steps, and DFT finished it. No distortion of lower symmetry was looked for, except any that an order of spins or orbitals brings, so the crystal may be unstable against one.", "The hull is built from a list of measured and predicted phases of these elements, in the same method. Most of those were relaxed by a learned potential and then loosely by DFT, which in a few left the potential's cell as it was.", "In our tests the cohesive energies of 22 transition metals missed by 0.4 eV per atom on average, and a compound carries its elements' errors in proportion.", "The states at the Fermi level are averaged over about 0.1 eV.", "Our list of phases has no other structure of this formula, so none was compared.", "r²SCAN puts the magnetic metals Cr, Fe and Co too low in energy beside many of their compounds, so one that has been made can seem unstable, most of all where that element is among its competing phases. In our tests, the formation energies of CoSb, Co₂P, Zr₂Co, HfCo₂, FeGe, FeSi and Cr₃Si lay about 0.1 to 0.2 eV per atom above measured ones, but those of Pt's alloys with Cr or Fe (CrPt₃, FePt, FePt₃ and Fe₃Pt) lay about as far below.", "r²SCAN can give a metal moments that are too large, or that the real one lacks, and can choose the wrong order."], "values": {"formation_energy_eV_per_atom": -0.349, "energy_above_hull_meV_per_atom": 66, "cohesive_energy_eV_per_atom": 4.96, "band_gap_eV": 0.0, "states_at_fermi_level_per_eV_per_atom": 0.45, "unenhanced_sommerfeld_coefficient_mJ_per_K2_per_mol_of_atoms": 1.05, "density_g_per_cm3": 6.48, "volume_Å3_per_atom": 21.43, "magnetic_order": "antiferromagnetic", "kind_of_order_is_decided_in_this_method": true, "net_moment_μB_per_formula_unit": 0.0, "dimensions_of_bonding": 3, "is_polar": false, "nearest_neighbours_Å": {"Co–C": 1.83, "La–C": 2.71, "La–Ga": 3.27}, "neighbours": {"La": "2 C at 2.71 Å (180° apart), 4 Co at 3.27 Å, 4 Ga at 3.27 Å and 6 La (2 at 3.65 and 4 at 3.83 Å)", "Co": "2 C at 1.83 Å (180° apart) and 8 La at 3.27 Å", "Ga": "8 La at 3.27 Å", "C": "2 Co at 1.83 Å (180° apart) and 4 La at 2.71 Å [CCo₂La₄ octahedron]"}, "shortest_distances_of_other_pairs_Å": {"Co–Co": 3.65, "Ga–Ga": 3.65, "Co–Ga": 3.83}, "lowest_mixture_of_other_formulas": [{"formula": "La5Ga3", "space_group": "P4/ncc", "share_of_atoms": 0.4, "formation_energy_eV_per_atom": -0.557, "structure_is_from": "the Materials Project"}, {"formula": "LaCoC2", "space_group": "Cc", "share_of_atoms": 0.4, "formation_energy_eV_per_atom": -0.307, "structure_is_from": "the Materials Project"}, {"formula": "LaGa", "space_group": "Cmcm", "share_of_atoms": 0.1, "formation_energy_eV_per_atom": -0.69, "structure_is_from": "the Materials Project"}, {"formula": "Co", "share_of_atoms": 0.1}], "energy_above_that_mixture_meV_per_atom": 66}, "structure": {"cell": {"a": 5.416, "c": 3.653}, "sites": [["La", "2e", 0, 0.5, 0.5], ["Co", "1a", 0, 0, 0], ["Ga", "1c", 0.5, 0.5, 0], ["C", "1b", 0, 0, 0.5]], "relaxed_in": "r²SCAN", "before_relaxation": {"source": "a calculated one from the Alexandria database", "space_group": "P4/mmm", "cell": {"a": 5.383, "c": 3.659}, "sites": [["La", "2e", 0, 0.5, 0.5], ["Co", "1a", 0, 0, 0], ["Ga", "1c", 0.5, 0.5, 0], ["C", "1b", 0, 0, 0.5]]}}, "notes_on_the_results": {"notes": ["The formation energy is relative to double hcp La, ferromagnetic fcc Co (lower in r²SCAN than its usual form), α-Ga and graphite."]}, "run_times": {"relaxation_and_ground_state": ["The learned potential PET-OMat, first guess at the structure, which DFT may not use (5 atoms): 10 s on 4 vCPUs (AMD EPYC).", "r²SCAN single point, 13 runs: from 5 s (5 atoms, 300 k-points, light settings) to 30 s (5 atoms, 800 k-points, spin-polarised) on 4 vCPUs, summing to 3.5 min.", "r²SCAN single point, 5 runs (spin-polarised): from 10 s (20 atoms, 96 k-points, light settings) to 18 s (10 atoms, 8×8×8 k-mesh) on 16 vCPUs, summing to 63 s.", "r²SCAN relaxation (5 atoms, 350 k-points, spin-polarised, 5 steps): 32 s on 4 vCPUs (Intel Xeon).", "r²SCAN relaxation, 2 runs (10 atoms, spin-polarised, 4 steps): 10 s (192 k-points) and 17 s (245 k-points) on 16 vCPUs.", "r²SCAN single point with band energies (10 atoms, 8×8×8 k-mesh, bands at 106 k-points, spin-polarised): 19 s on 16 vCPUs (AMD EPYC).", "Together these used 46 vCPU-minutes."]}}